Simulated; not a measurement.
{"formula": "Pd(NO3)2", "space_group": "P2_1/c", "property": "Seebeck coefficient against doping and temperature", "of": {"carriers": "electrons"}, "method": {"name": "Boltzmann equation at a constant relaxation time, on r²SCAN's bands with spin–orbit coupling and without rVV10", "program": "The DFT code and BoltzTraP2 26.3.1", "known_error": "In our only tests with gaps over 1 eV in r²SCAN, on three oxides and TiCoSb, whose gaps reach 2.2 eV, it fell short of all 14 measured coefficients, typically by a third."}, "notes": ["BoltzTraP2 interpolated the bands from 226 k-points that symmetry leaves distinct, and misses further points near the edges by about 1 meV.", "Each mass is that of one parabolic band with as many electrons and the same conductivity or Seebeck coefficient.", "While one sign of carrier conducts, the coefficient depends on how the relaxation time changes with energy, and not on its length. The second set of values has scattering in proportion to the density of states, which in doped crystals missed measurements by more, nearly always falling short, and sometimes had the wrong sign.", "Doping only moves the Fermi level in the static crystal's bands, which is crude at 10²¹ per cm³. Phonon drag and polarons are left out, and whether the crystal can be so doped or so heated isn't calculated.", "The remaining notes are on the crystal's structure and ground state.", "In our tests on compounds of Rh, Ir, Pd, Pt or Au with oxygen or a halogen, the gap in r²SCAN+rVV10 was typically 30 to 50% narrower than HSE06's, which may itself be too wide."], "caution": "Some of these results are doubtful; see the notes after them.", "values": {"net_doping_per_cm3": [1e+18, 1e+19, 1e+20, 1e+21], "seebeck_coefficient_microvolt_per_K": {"300 K": [-804, -606, -407, -205], "600 K": [-836, -637, -438, -238], "900 K": [-842, -649, -450, -249]}, "seebeck_coefficient_with_scattering_by_density_of_states_microvolt_per_K": {"300 K": [-797, -599, -400, -198], "600 K": [-838, -640, -442, -242], "900 K": [-843, -658, -459, -259]}, "seebeck_coefficient_by_axis_microvolt_per_K": {"best conducting": {"300 K": [-804, -606, -407, -204], "600 K": [-834, -635, -437, -235], "900 K": [-840, -648, -449, -248]}, "second": {"300 K": [-803, -604, -405, -204], "600 K": [-837, -638, -440, -239], "900 K": [-843, -650, -452, -251]}, "third": {"300 K": [-843, -645, -447, -250], "600 K": [-863, -664, -466, -264], "900 K": [-854, -664, -465, -263]}}, "conductivity_over_relaxation_time_1e18_per_ohm_m_s": {"300 K": [0.0024, 0.024, 0.23, 2.3], "600 K": [0.0017, 0.017, 0.17, 1.6], "900 K": [0.0013, 0.013, 0.13, 1.3]}, "conductivity_over_relaxation_time_by_axis_1e18_per_ohm_m_s": {"best conducting": {"300 K": [0.0044, 0.044, 0.44, 4.3], "600 K": [0.0032, 0.032, 0.32, 3.1], "900 K": [0.0024, 0.024, 0.24, 2.3]}, "second": {"300 K": [0.0025, 0.025, 0.25, 2.4], "600 K": [0.0018, 0.018, 0.18, 1.7], "900 K": [0.0014, 0.014, 0.14, 1.3]}, "third": {"300 K": [0.00016, 0.0016, 0.016, 0.16], "600 K": [0.00016, 0.0016, 0.016, 0.16], "900 K": [0.00013, 0.0013, 0.013, 0.13]}}, "undoped_seebeck_coefficient_microvolt_per_K": {"900 K": 641}, "undoped_seebeck_coefficient_with_scattering_by_density_of_states_microvolt_per_K": {"900 K": 867}, "undoped_seebeck_coefficient_by_axis_microvolt_per_K": {"best conducting": {"900 K": 630}, "second": {"900 K": 628}, "third": {"900 K": 861}}, "undoped_conductivity_over_relaxation_time_1e18_per_ohm_m_s": {"900 K": 0.00017}, "undoped_conductivity_over_relaxation_time_by_axis_1e18_per_ohm_m_s": {"best conducting": {"900 K": 0.00031}, "second": {"900 K": 0.00018}, "third": {"900 K": 2.6e-05}}, "undoped_carriers_of_each_sign_per_cm3": {"900 K": 2.7e+16}, "fermi_level_above_the_conduction_band_bottom_eV": {"300 K": [-0.19, -0.13, -0.07, -0.01], "600 K": [-0.43, -0.31, -0.19, -0.06], "900 K": [-0.67, -0.49, -0.31, -0.13]}, "conductivity_mass_in_electron_masses": {"300 K": [12, 12, 12, 12], "600 K": [16, 16, 16, 17], "900 K": [21, 21, 21, 22]}, "seebeck_mass_in_electron_masses": {"300 K": [11, 11, 11, 10], "600 K": [7.1, 7.1, 7.0, 6.6], "900 K": [5.2, 5.2, 5.1, 4.8]}, "highest_power_factor_over_relaxation_time_1e10_W_per_m_K2_s": {"300 K": 9.6, "600 K": 9.3, "900 K": 7.8}, "doping_at_that_power_factor_per_cm3": {"300 K": 1e+21, "600 K": 1e+21, "900 K": 1e+21}, "seebeck_coefficient_at_that_power_factor_microvolt_per_K": {"300 K": -205, "600 K": -238, "900 K": -249}, "gap_of_these_bands_eV": 1.83}, "structure": {"cell": {"a": 4.61, "b": 5.93, "c": 8.138, "beta": 108.53}, "sites": [["Pd", "2a", 0, 0, 0], ["N", "4e", 0.2939, 0.1848, 0.328], ["O", "4e", 0.031, 0.1935, 0.2099], ["O", "4e", 0.3315, 0.1919, 0.9614], ["O", "4e", 0.5015, 0.0684, 0.3171]], "relaxed_in": "r²SCAN+rVV10", "starting_structure": "a calculated one from the Materials Project"}, "ground_state": {"method": "r²SCAN+rVV10", "program": "dft", "energy_above_hull_meV_per_atom": 0, "magnetic_order": "none"}, "notes_on_the_results": {"notes": ["The electrons are so heavy that they may hop rather than move in bands, which the calculation assumes.", "The bands have a gap of 1.83 eV, against a gap of 1.84 eV without spin–orbit coupling.", "Within 0.3 eV of their bottom, the conduction bands have minima at the zone-boundary point k = (0.5, 0, 0) (one valley) and at the zone-boundary point k = (0.5, 0.5, 0) (one valley, 0.10 eV higher). Here k is in the reciprocal axes of the conventional cell. Valleys with a barrier of under 15 meV between them count as one.", "At 900 K and light doping, the undoped crystal's own electrons and holes shrink the second set's values, which then hang on the gap.", "The undoped values hang on the gap, and the coefficient above all on the assumption that electrons and holes have the same relaxation time. At 900 K they hold only for a perfect crystal, since a real one's defects can outnumber so few carriers. At 900 K the coefficient can be tens of μV/K off, since the sums count no state over 18 kT from the Fermi level. At 300 and 600 K the gap is too wide for the sums to give them.", "The values without an axis are for grains of all orientations side by side. In so low a symmetry the axes are the conductivity's principal ones, which are found anew at each doping and temperature. It can conduct under 5% as well along the third as it does at best, so the coefficient there is of little use.", "The highest power factor is sought among the dopings of 10¹⁷ to 10²¹ per cm³ that give the coefficient the carriers' own sign, and leave the Fermi level within 0.5 eV of the gap. At 300, 600 and 900 K it is still rising at one of those limits."]}, "run_times": {"this_property": ["r²SCAN single point (18 atoms, 54 k-points): 7 s on 4 vCPUs (AMD EPYC).", "r²SCAN single point (18 atoms, 200 k-points): 8 s on 16 vCPUs (AMD EPYC).", "r²SCAN single point with band energies (18 atoms, 54 k-points, bands at 101 k-points): 7 s on 16 vCPUs (AMD EPYC).", "r²SCAN single point with band energies (18 atoms, 54 k-points, bands at 11 k-points): 6 s on 4 vCPUs (AMD EPYC).", "r²SCAN+SOC single point with band energies, 2 runs (18 atoms, 54 k-points): 20 s (bands at 63 k-points) and 60 s (bands at 191 k-points) on 16 vCPUs (AMD EPYC).", "BoltzTraP2, band interpolation and Boltzmann transport (18 atoms, 9 bands, 226 irreducible k-points): 3 s on 4 vCPUs (Intel Xeon).", "BoltzTraP2, band interpolation and search for valleys (18 atoms, 9 bands, 226 irreducible k-points): 2 s on 4 vCPUs (Intel Xeon).", "Together these used 27 vCPU-minutes."]}}